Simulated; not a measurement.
{"formula": "SrLaAlO4", "space_group": "I4mm", "property": "Pockels effect", "method": {"name": "r²SCAN perturbation theory for χ⁽²⁾, the Raman tensors, the Born charges and the vibrations at Γ, in a clamped cell at 0 K and at low optical frequency", "program": "The DFT code, with our own scripts for combining those by Veithen, Gonze and Ghosez's formula", "known_error": "In our tests on ten bulk crystals with gaps over 1.5 eV in r²SCAN, a main entry was typically 16% from the measured one and 0.6 to 1.3 times it, but three or four times off against films of AlN and GaN, and other entries were rougher."}, "notes": ["r is in Voigt's notation, with x, y and z along a, b and c. Symmetry gives the entries that aren't listed, and all change sign in the inverted crystal.", "Each largest value is over all polarisations of the light and directions of the field. The field's sense, which isn't given, is the one that makes r positive, and its parts' signs follow that.", "A field E changes the refractive index n by −n³rE/2.", "The remaining notes are on the crystal's structure and ground state.", "The gap in r²SCAN is typically 20 to 30% too narrow, by our tests."], "values": {"largest_r_pm_per_V": 4.26, "largest_n3r_pm_per_V": 34.8, "largest_n3r_over_the_permittivity_along_the_field_pm_per_V": 1.91, "of_the_largest_r": {"light_polarised": "along c", "field": "along c", "electrons_part_pm_per_V": 0.83, "ions_part_pm_per_V": 3.44, "clamped_permittivity_along_the_field": 18.2, "vibrations_that_give_most": [{"frequency_cm-1": 247, "part_pm_per_V": 1.78, "kinetic_energy": "52% on O, 20% on Al, 18% on La and 10% on Sr"}, {"frequency_cm-1": 317, "part_pm_per_V": 1.23, "kinetic_energy": "57% on Al and 43% on O"}]}, "r_pm_per_V": {"r33": -4.26, "r13": 1.27, "r51": 1.11}, "electrons_parts_pm_per_V": {"r33": -0.83, "r13": 0.58, "r51": 0.57}, "ions_parts_pm_per_V": {"r33": -3.44, "r13": 0.7, "r51": 0.54}, "refractive_indices_for_light_polarised": {"across c": 1.996, "along c": 2.013}}, "measured": ["Measured on SrLaAlO4 (alloy, I4/mmm): refractive index 1.9754 (in the basal plane, ellipsometry at 488 nm).", "Measured on SrLaAlO4 (alloy, I4/mmm): refractive index 1.996 (along c, ellipsometry at 488 nm)."], "structure": {"cell": {"a": 3.766, "c": 12.512}, "sites": [["Sr", "2a", 0, 0, 0], ["La", "2a", 0, 0, 0.2838], ["Al", "2a", 0, 0, 0.6365], ["O", "2a", 0, 0, 0.4795], ["O", "2a", 0, 0, 0.8028], ["O", "4b", 0, 0.5, 0.1461]], "relaxed_in": "r²SCAN", "starting_structure": "a calculated one from the Materials Project"}, "ground_state": {"method": "r²SCAN", "program": "dft", "energy_above_hull_meV_per_atom": 5, "magnetic_order": "none"}, "notes_on_the_results": {"notes": ["The electrons' response keeps r²SCAN's own gap, which is about 3.6 eV on its k-mesh, though a mesh can miss the band edges. The cell is clamped, as above its acoustic resonances, so the part that a piezoelectric strain adds is left out.", "The product n³r is largest for about the same light and field as r.", "The ratio of n³r to the clamped permittivity along the field is largest for about the same light and field as r.", "The remaining notes are on the crystal's structure and ground state.", "The crystal lies 5 meV per atom above another structure of this formula, one from our own calculations in space group C2/m."]}, "run_times": {"this_property": ["r²SCAN DFPT Raman tensors and χ⁽²⁾ with their ground state (7 atoms, 4×4×4 k-mesh, 6×6×6 k-mesh for the density and further k-points of its own for the field's response): 13 s on 16 vCPUs (AMD EPYC).", "r²SCAN DFPT Γ-point phonons, permittivity and Born charges with their ground state (7 atoms, 100 k-points, further k-points of its own for the field's response): 26 s on 4 vCPUs (AMD EPYC).", "Together these used 5.2 vCPU-minutes."]}}